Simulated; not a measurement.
{"formula": "ZrPd6Pt5", "space_group": "Immm", "property": "orbital make-up of the electronic states", "method": {"name": "r²SCAN, with Löwdin's projections of the states", "program": "our DFT code", "known_error": "In our tests on 61 crystals, our DFT code and VASP agreed within 0.05 eV on a centre and 1 point on a share nine times in ten, but another choice of orbitals often changes a share by 10 to 60% of itself, and typically moves a centre by 0.1 eV, or by 0.3 for an early metal's d and 0.7 for a metal's p."}, "notes": ["Our DFT code projects the states on free atoms' orbitals, made orthogonal by Löwdin's method, and our own script averages over energy, so counts and shares are approximate.", "A shell's centre is the mean energy of the middle 80% of its filled states, over all its element's atoms, and its marks are the means around their 10% and 90% points. Its count includes its share of the bonds, so a formally empty shell has one too.", "Energies are from the Fermi level, and states are counted down to −12 eV, or −17 for Zr 4d. A shell may have gaps between its marks, so its centre is a mean and needn't be a level. Weight in a distant band can pull a mark far out, and the centre too.", "Densities of states are of both spins, and are converged to about 5%, except beside narrow peaks and in dips. Those at the Fermi level are averaged over about 0.1 eV, so beside a steep edge they take in its tail.", "The rest of the states lies in shells that aren't named, such as most elements' outer s, or in no orbital, as between the atoms. Most metals' empty p shells aren't projected on, so their neighbours' counts and shares take in part of that weight.", "These states are calculated without spin–orbit coupling, which would split Pt 5d."], "structure": {"cell": {"a": 3.938, "b": 7.948, "c": 11.843}, "sites": [["Zr", "2a", 0, 0, 0], ["Pd", "4h", 0, 0.2535, 0.5], ["Pd", "8l", 0, 0.2483, 0.1677], ["Pt", "2d", 0.5, 0, 0.5], ["Pt", "4i", 0, 0, 0.3389], ["Pt", "4j", 0.5, 0, 0.1666]], "relaxed_in": "r²SCAN", "starting_structure": "a calculated one from the Alexandria database"}, "values": {"filled_shells": {"Zr 4d": {"electrons_per_atom": 2.8, "centre_eV": -3.35, "lower_mark_eV": -5.5, "upper_mark_eV": -1.0}, "Pd 4d": {"electrons_per_atom": 9.3, "centre_eV": -2.83, "lower_mark_eV": -5.1, "upper_mark_eV": -0.7}, "Pt 5d": {"electrons_per_atom": 9.0, "centre_eV": -3.03, "lower_mark_eV": -5.3, "upper_mark_eV": -0.6}}, "states_at_the_fermi_level_per_eV_per_atom": 1.07, "mean_states_per_eV_per_atom_in_ranges_from_the_fermi_level": {"−1.5 to 0 eV": 1.38, "−0.3 to 0 eV": 1.32, "0 to 0.3 eV": 0.77, "0 to 1.5 eV": 0.44}, "shares_at_the_fermi_level_percent": {"Pt 5d": 48, "Pd 4d": 42, "Zr 4d": 2, "the rest": 8}, "states_at_the_fermi_level_per_eV_per_atom_of_its_element": {"Zr 4d": 0.25, "Pd 4d": 0.9, "Pt 5d": 1.24}}, "ground_state": {"method": "r²SCAN", "program": "our DFT code", "energy_above_hull_meV_per_atom": 43, "magnetic_order": "none"}, "notes_on_the_results": {"notes": ["Within 1.5 eV of the Fermi level the density of states, per eV and atom and averaged over about 0.1 eV, is highest (1.56) at −0.45 eV. Within 1.5 eV of the Fermi level it is lowest (0.31) at +1.15 eV."]}, "run_times": {"this_property": ["Our DFT code, r²SCAN single point with density of states (12 atoms, 10×10×10 k-mesh, 19×19×19 k-mesh for the density of states): 2.0 min on 16 vCPUs (AMD EPYC)."]}}